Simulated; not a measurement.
{"formula": "Li3RuCl8", "space_group": "C222", "property": "refractive index and optical absorption", "method": {"name": "r²SCAN by independent particles, moved to HSE06's gap, without excitons, local fields, phonons or spin–orbit coupling", "program": "dft", "known_error": "We have no test on magnets, and in our tests on 54 other crystals with direct gaps over 1.2 eV, it missed the refractive index measured below the gap by 3% on average."}, "notes": ["The onsets share the error of HSE06's gap. In our one test on a magnet of a 4d or 5d metal HSE06's gap was about 2 eV wider than the measured one, and in 44 magnetic insulators of 3d metals it missed by 0.7 eV on average.", "The remaining notes are on the crystal's structure and ground state.", "r²SCAN can choose the wrong magnetic order, or give one to a crystal that really has none."], "caution": "Some of these results are doubtful; see the notes after them.", "structure": {"cell": {"a": 7.389, "b": 9.924, "c": 7.392}, "sites": [["Li", "2a", 0, 0, 0], ["Li", "4k", 0.25, 0.25, 0.8112], ["Ru", "2d", 0, 0, 0.5], ["Cl", "4g", 0, 0.2412, 0], ["Cl", "4h", 0, 0.2306, 0.5], ["Cl", "8l", 0.2241, 0.0026, 0.7212]], "relaxed_in": "r²SCAN", "starting_structure": "a calculated one from the Alexandria database"}, "values": {"refractive_index_at_long_wavelengths": 2.42, "electronic_permittivity": 5.88, "refractive_index_at_589_nm": 1.92, "refractive_index_at_589_nm_by_polarisation": {"along a": 2.49, "along b": 2.02, "along c": 1.15}, "birefringence_at_long_wavelengths": 0.491, "birefringence_at_589_nm": 1.343, "abbe_number": null, "onset_of_direct_absorption_at_1_per_μm_eV": 0.92, "onset_above_band_gap_eV": 0.02, "onset_of_direct_absorption_at_10_per_μm_eV": 1.31, "direct_absorption_at_589_nm_per_μm": 13, "efficiency_of_an_ideal_solar_cell_0.5_μm_thick_by_direct_absorption_percent": 28.7}, "ground_state": {"method": "r²SCAN", "program": "dft", "energy_above_hull_meV_per_atom": 48, "magnetic_order": "antiferromagnetic"}, "notes_on_the_results": {"notes": ["Every transition is moved up by 0.58 eV, which makes the least direct gap 0.90 eV, as in HSE06. That is also its band gap.", "The transition across r²SCAN's least direct gap is weak: its Kane energy 2|p|²/m is 0.02 eV, as a mean over polarisations (0.00 along a, 0.00 along b and 0.06 along c). No transition at that point up to 3.0 eV higher has a mean Kane energy of 1 eV.", "Some polarisation reaches 1 per μm at 0.90 eV, and at 1.04 eV all of them do, a spread of 0.14 eV. By axis, it is first reached at 1.04 eV along a, 0.97 eV along b and 0.90 eV along c.", "Up to 8 eV, the mean ε₂, smoothed by 0.1 eV, has peaks of 5.5 at 1.5 eV, 3.4 at 2.6 eV, 3.0 at 4.8 eV and 3.3 at 6.3 eV.", "Light of 589 nm lies above the direct gap, so the index there is the real part of a complex one, which we haven't tested and which can change fast with the wavelength. The mean index rises by 0.2761 from 656 to 486 nm, for an Abbe number of 3.4, which doesn't count, since the crystal absorbs at or near those wavelengths.", "Sunlight (AM1.5G) offers 52.1 mA/cm² above the band gap of 0.90 eV, of which a film 500 nm thick on a mirror, with no reflection at its front, absorbs 50.9. With only the radiative loss of a perfect absorber with that gap, a film's efficiency would be 28.7%. That is as uncertain as the absorption near the edge.", "The shift exceeds the gap that it corrects, so the strength of the absorption near the edge is uncertain. Where that absorption is strong, the index is uncertain too, even at long wavelengths. In a magnet one shift for all transitions is crude, and those within an ion's own shell, which colour many such crystals, are missing.", "The remaining notes are on the crystal's structure and ground state.", "Without a U, the gap in r²SCAN of a compound with moments on an open d shell can be several times too narrow.", "The ground state leaves out spin–orbit coupling, which is strong on Ru, and can change or remove the moments, and with them the order and any gap."]}, "run_times": {"this_property": ["HSE06 single point with band energies (24 atoms, 16 k-points, bands at 6 k-points, spin-polarised): 93 s on 16 vCPUs (Intel Xeon).", "HSE06 single point with band energies (24 atoms, 16 k-points, bands at 6 k-points, spin-polarised): 55 s on 32 vCPUs (Intel Xeon).", "PBEsol+U single point, 4 runs (24 atoms, 9 k-points, spin-polarised): 15 to 19 s each on 4 vCPUs (Intel Xeon), summing to 70 s.", "PBEsol+U search for the lowest filling of the orbitals (24 atoms, 9 k-points, spin-polarised, light settings): 73 s on 4 vCPUs (Intel Xeon).", "r²SCAN single point with independent-particle optics (24 atoms, 72 k-points, 36-point k-mesh for the optics, 192 bands, k·p interpolation between the k-points, spin-polarised): 37 s on 16 vCPUs (AMD EPYC).", "r²SCAN single point with independent-particle optics (24 atoms, 72 k-points, 1 k-point for the optics, 40 empty bands, spin-polarised): 38 s on 16 vCPUs (Intel Xeon).", "Together these used 84 vCPU-minutes."]}}